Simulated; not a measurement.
{"formula": "LaIrAs2", "space_group": "R-3m", "property": "relaxed structure and formation energy", "method": {"name": "r²SCAN", "program": "dft", "known_error": "On compounds other than oxides and halides in our tests, it missed measured formation enthalpies by 0.06 eV per atom and volumes by 1.6% on average. Its competing phases and elements may have used any of our builds. Put on one zero, their energies agreed within 0.13 meV per atom in nine of ten, but about one magnetic run in fifty ended in another state."}, "notes": ["A learned potential took the relaxation's first steps, and DFT finished it. No distortion of lower symmetry was looked for, except any that an order of spins or orbitals brings, so the crystal may be unstable against one.", "The hull is built from a list of measured and predicted phases of these elements, in the same method. Most of those were relaxed by a learned potential and then loosely by DFT, which in a few left the potential's cell as it was.", "In our tests the cohesive energies of 22 transition metals missed by 0.4 eV per atom on average, and a compound carries its elements' errors in proportion.", "The formation energy is relative to double hcp La, fcc Ir and black As (not its usual form).", "Our list of phases has no other structure of this formula, so none was compared."], "caution": "Some of these results are doubtful; see the notes after them.", "values": {"formation_energy_eV_per_atom": -1.048, "energy_above_hull_meV_per_atom": 80, "cohesive_energy_eV_per_atom": 5.25, "band_gap_eV": 0.09, "gap_is_direct": false, "least_direct_gap_eV": 0.11, "density_g_per_cm3": 9.68, "volume_Å3_per_atom": 20.62, "magnetic_order": "none", "formation_energy_with_spin_orbit_eV_per_atom": -1.039, "band_gap_with_spin_orbit_eV": 0.0, "states_at_fermi_level_with_spin_orbit_per_eV_per_atom": 0.002, "dimensions_of_bonding": 3, "is_polar": false, "nearest_neighbours_Å": {"Ir–As": 2.57, "La–As": 2.99}, "neighbours": {"La": "6 As at 2.99 Å [LaAs₆ octahedron, angles 86 to 94°; 2 more As at 3.90 Å]", "Ir": "6 As at 2.57 Å", "As": "3 Ir at 2.57 Å and 3 La at 2.99 Å"}, "shortest_distances_of_other_pairs_Å": {"La–Ir": 3.71}, "lowest_mixture_of_other_formulas": [{"formula": "LaAs", "space_group": "Fm-3m", "share_of_atoms": 0.5, "formation_energy_eV_per_atom": -1.838, "structure_is_from": "the Materials Project"}, {"formula": "IrAs2", "space_group": "P2_1/c", "share_of_atoms": 0.375, "formation_energy_eV_per_atom": -0.555, "structure_is_from": "the Materials Project"}, {"formula": "Ir", "share_of_atoms": 0.125}], "energy_above_that_mixture_meV_per_atom": 80}, "structure": {"cell": {"a": 4.073, "c": 17.224}, "sites": [["La", "3a", 0, 0, 0], ["Ir", "3b", 0, 0, 0.5], ["As", "6c", 0, 0, 0.2266]], "relaxed_in": "r²SCAN", "before_relaxation": {"source": "a calculated one from the Alexandria database", "space_group": "R-3m", "cell": {"a": 4.11, "c": 17.062}, "sites": [["La", "3a", 0, 0, 0], ["Ir", "3b", 0, 0, 0.5], ["As", "6c", 0, 0, 0.2265]]}}, "notes_on_the_results": {"notes": ["The values with spin–orbit coupling rest on a further run, with no atom moved. All the others leave it out. The states at the Fermi level that it has with the coupling are averaged over about 0.1 eV, and the mesh of k-points doesn't resolve so few.", "With a gap as narrow as this crystal's, r²SCAN can put the wrong valley lowest, as it does in Ge.", "Through its 6 As, La shares edges with 6 La and 6 Ir, and corners with 6 Ir. Through its 6 As, Ir shares edges with 6 La and 6 Ir, and corners with 6 La.", "No moments survive from a start with parallel spins.", "The band gap is indirect, from Γ to a point near k = (0.13, 0.1, 1.39). The least direct gap lies at Γ. Here k is in the reciprocal axes of the conventional cell.", "With spin–orbit coupling any gap is at most 0.03 eV.", "In r²SCAN, a gap as narrow as this crystal's is often half the real one, or less."]}, "run_times": {"relaxation_and_ground_state": ["The learned potential PET-MAD, first guess at the structure, which DFT may not use (4 atoms): 10 s on 4 vCPUs (Intel Xeon).", "r²SCAN single point, 6 runs (4 atoms): from 5 s (196 k-points, light settings) to 9 s (500 k-points) on 4 vCPUs (Intel Xeon), summing to 43 s.", "r²SCAN relaxation (4 atoms, 500 k-points, 6 steps): 16 s on 4 vCPUs (Intel Xeon).", "r²SCAN single point with band energies, 4 runs (4 atoms, 320 k-points): from 7 s (bands at 22 k-points) to 11 s (bands at 165 k-points) on 4 vCPUs (Intel Xeon), summing to 35 s.", "r²SCAN+SOC single point with band energies (4 atoms, 196 k-points, bands at 9 k-points): 6 s on 4 vCPUs (AMD EPYC).", "r²SCAN+SOC single point with density of states (4 atoms, 1,568 k-points): 24 s on 16 vCPUs (AMD EPYC).", "Together these used 14 vCPU-minutes."]}}